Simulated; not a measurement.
{"material": "amorphous AlN on InAs", "family": "amorphous insulators on silicon, germanium and other cubic channels", "design": {"channel": "InAs", "host": "Al", "guest": "Al", "share": 0.4, "nitrogen": 1}, "what": "one periodic stack of amorphous AlN and InAs(001), with two interfaces", "formula": "Al109In48As40N117", "method": "A stack is periodic, with two abrupt interfaces on InAs(001), and has no native oxide, interlayer, hydrogen or fixed charge. Both of the channel's faces end in In. The insulator has just enough extra anions to take the electrons of the faces' cut bonds. The insulator was melted and quenched between the faces by the learned potential PET-MAD, with every mass set to 25 u, under restraints that keep the channel whole, its back bonds free of anions, the anions apart and the film unpolarised. Then r²SCAN relaxed it for up to about eight steps at one k-point, with the channel's inner planes held, and lined up the two sides by the potentials at their atoms. The insulator's edges are medians over 6 cells of the glass alone, which PET-MAD quenched and r²SCAN relaxed. They are from PBE0 with 1/ε∞ of exact exchange, in one snapshot of PET-MAD's zero-point and 300 K vibrations. The channel's edges are HSE06's at r²SCAN's lattice, with the valence edge raised as spin–orbit coupling raises r²SCAN's. The code is our DFT code, but for the channel's lattice and spin–orbit shift and the glass's ε∞, which are VASP's.", "check_against_measurements": {"summary": "This method failed its check, against internal photoemission from one group on 12 channels and photoemission from seven groups on silicon. Between channels, a change in the insulator's conduction edge over the channel's valence edge was 0.68 eV off (root mean square), where 0.5 was allowed and predicting no change gives 0.70. A change of insulator was 0.69 eV off for electrons, against 0.64, and 0.87 for holes, against 0.92. Without silica, both were about twice as far off as predicting no change. Against internal photoemission, the conduction edges of insulators other than silica lay 0.5 eV too low on silicon, on average, and 0.5 eV too high on germanium. Barriers for holes were 0.7 eV too high on average, and Al₂O₃'s and HfO₂'s on silicon 0.9 to 2.3 eV too high. Nine of the alloy channels weren't compared, SiGe among them. The channel's gap, which the barrier for electrons subtracts, is unchecked, as are the density, the permittivity and the bonds.", "properties": {}}, "caveats": ["The potential feels no long-range field, and it sets where the ions near the interface end up, and so the interface's dipole. Melting eight pairs again in r²SCAN moved their mean barriers by up to 0.7 eV, and the standard errors leave that out.", "A stack has a gap if r²SCAN gives it over 0.3 eV at its one k-point. The others are averaged in, and the mean is unsound if they are the majority.", "By our own rule, a cell is partly crystallised if its cations' strongest Bragg peak is over half a perfect crystal's. Glassy ones have 0.15 to 0.4 of it, and some lie between.", "The hybrid's gaps of these glasses can miss those of real films by about 2 eV either way. Silica's is 9.9 eV against a measured 8.9 (Afanas'ev and Stesmans, 2000)."], "this_stack": {"electron_barrier_ev": 2.142, "hole_barrier_ev": 1.261, "r2scan_gap_at_one_k_point_ev": 0.977}, "mean_of_all_stacks": {"electron_barrier_ev": 2.413, "hole_barrier_ev": 0.99, "percent_with_a_gap": 70.0}, "partly_crystallised": false, "strongest_bragg_peak_of_the_cations": 0.138, "mean_atom_of_the_channel_faces": {"bonds_to_insulator_anions": 2.0, "bonds_to_insulator_cations": 0.688, "bonds_along_the_face": 0.125, "share_with_under_four_bonds": 0.125}, "largest_force_left_ev_angstrom": 0.049, "quench_ps": 13.8, "structure_from_learned_potential": {"lattice_angstrom": [[12.219, 0.0, 0.0], [0.0, 12.219, 0.0], [0.0, 0.0, 35.646]], "sites_fractional": [["In", 0.0121, 0.9897, 0.4446], ["In", 0.2162, 0.2352, 0.4298], ["In", 0.977, 0.5064, 0.4101], ["In", 0.2692, 0.7513, 0.4286], ["In", 0.5209, 0.041, 0.4347], ["In", 0.7626, 0.2303, 0.4241], ["In", 0.5499, 0.5605, 0.4382], ["In", 0.7518, 0.8065, 0.4232], ["As", 0.1289, 0.3825, 0.3839], ["As", 0.3716, 0.1349, 0.389], ["As", 0.1323, 0.8801, 0.3915], ["As", 0.3953, 0.6268, 0.3884], ["As", 0.635, 0.3886, 0.3935], ["As", 0.9025, 0.1163, 0.3863], ["As", 0.6096, 0.9053, 0.3829], ["As", 0.8635, 0.6581, 0.379], ["In", 0.0018, 0.2513, 0.3414], ["In", 0.2559, 0.0037, 0.3443], ["In", 0.0118, 0.7634, 0.3416], ["In", 0.2609, 0.5079, 0.3425], ["In", 0.5042, 0.2596, 0.3458], ["In", 0.7596, 0.011, 0.3427], ["In", 0.5057, 0.7582, 0.3422], ["In", 0.7491, 0.5024, 0.3428], ["As", 0.125, 0.125, 0.2999], ["As", 0.375, 0.375, 0.2999], ["As", 0.125, 0.625, 0.2999], ["As", 0.375, 0.875, 0.2999], ["As", 0.625, 0.125, 0.2999], ["As", 0.875, 0.375, 0.2999], ["As", 0.625, 0.625, 0.2999], ["As", 0.875, 0.875, 0.2999], ["In", 0.0, 0.0, 0.2571], ["In", 0.25, 0.25, 0.2571], ["In", 0.0, 0.5, 0.2571], ["In", 0.25, 0.75, 0.2571], ["In", 0.5, 0.0, 0.2571], ["In", 0.75, 0.25, 0.2571], ["In", 0.5, 0.5, 0.2571], ["In", 0.75, 0.75, 0.2571], ["As", 0.125, 0.375, 0.2142], ["As", 0.375, 0.125, 0.2142], ["As", 0.125, 0.875, 0.2142], ["As", 0.375, 0.625, 0.2142], ["As", 0.625, 0.375, 0.2142], ["As", 0.875, 0.125, 0.2142], ["As", 0.625, 0.875, 0.2142], ["As", 0.875, 0.625, 0.2142], ["In", 0.0, 0.25, 0.1714], ["In", 0.25, 0.0, 0.1714], ["In", 0.0, 0.75, 0.1714], ["In", 0.25, 0.5, 0.1714], ["In", 0.5, 0.25, 0.1714], ["In", 0.75, 0.0, 0.1714], ["In", 0.5, 0.75, 0.1714], ["In", 0.75, 0.5, 0.1714], ["As", 0.125, 0.125, 0.1285], ["As", 0.375, 0.375, 0.1285], ["As", 0.125, 0.625, 0.1285], ["As", 0.375, 0.875, 0.1285], ["As", 0.625, 0.125, 0.1285], ["As", 0.875, 0.375, 0.1285], ["As", 0.625, 0.625, 0.1285], ["As", 0.875, 0.875, 0.1285], ["In", 0.9988, 0.0012, 0.0865], ["In", 0.2386, 0.2611, 0.0857], ["In", 0.9868, 0.5141, 0.0855], ["In", 0.2415, 0.7579, 0.0849], ["In", 0.4964, 0.0037, 0.086], ["In", 0.7457, 0.251, 0.0842], ["In", 0.5032, 0.5009, 0.0858], ["In", 0.7512, 0.7441, 0.0821], ["As", 0.111, 0.3907, 0.0432], ["As", 0.3791, 0.1426, 0.0464], ["As", 0.1211, 0.8897, 0.0382], ["As", 0.3826, 0.641, 0.0446], ["As", 0.6248, 0.3814, 0.0388], ["As", 0.8784, 0.1253, 0.0423], ["As", 0.6156, 0.8801, 0.0388], ["As", 0.8846, 0.6368, 0.0361], ["In", 0.0003, 0.2546, 0.9967], ["In", 0.247, 0.038, 0.0025], ["In", 0.9781, 0.8462, 0.9834], ["In", 0.2508, 0.5185, 0.0067], ["In", 0.4583, 0.3003, 0.9996], ["In", 0.7652, 0.9904, 0.9999], ["In", 0.4977, 0.7515, 0.994], ["In", 0.7873, 0.4719, 0.9985], ["N", 0.9841, 0.2719, 0.7548], ["N", 0.2415, 0.102, 0.5365], ["Al", 0.1207, 0.3433, 0.6443], ["Al", 0.1293, 0.0668, 0.9378], ["N", 0.7964, 0.5451, 0.9436], ["N", 0.2266, 0.7336, 0.6131], ["N", 0.2267, 0.5355, 0.813], ["N", 0.7133, 0.7021, 0.5666], ["N", 0.635, 0.9385, 0.7933], ["Al", 0.4028, 0.4951, 0.5783], ["N", 0.7103, 0.4908, 0.7941], ["N", 0.9262, 0.9303, 0.7932], ["Al", 0.5119, 0.9894, 0.8799], ["N", 0.7384, 0.8765, 0.5177], ["Al", 0.2507, 0.27, 0.9567], ["Al", 0.7736, 0.6687, 0.6203], ["N", 0.9092, 0.2266, 0.6787], ["N", 0.2657, 0.2329, 0.7502], ["Al", 0.1826, 0.7188, 0.7349], ["N", 0.266, 0.7376, 0.8851], ["Al", 0.1176, 0.212, 0.7339], ["Al", 0.9004, 0.0573, 0.9138], ["Al", 0.182, 0.9791, 0.7088], ["N", 0.7974, 0.2884, 0.8955], ["Al", 0.135, 0.7643, 0.5018], ["Al", 0.912, 0.7718, 0.7934], ["N", 0.7223, 0.7098, 0.901], ["N", 0.7308, 0.3532, 0.6405], ["Al", 0.0252, 0.4016, 0.5668], ["N", 0.1039, 0.2776, 0.5467], ["N", 0.1117, 0.7452, 0.5535], ["Al", 0.3031, 0.8452, 0.7693], ["N", 0.859, 0.6784, 0.7549], ["N", 0.3391, 0.6189, 0.5543], ["Al", 0.9283, 0.0873, 0.7], ["N", 0.613, 0.2893, 0.9354], ["Al", 0.9503, 0.1933, 0.4953], ["N", 0.3258, 0.6976, 0.7584], ["Al", 0.7463, 0.4738, 0.6709], ["Al", 0.788, 0.6041, 0.476], ["Al", 0.5879, 0.4376, 0.8214], ["Al", 0.1659, 0.5355, 0.7012], ["N", 0.4427, 0.0032, 0.4866], ["N", 0.6674, 0.489, 0.713], ["N", 0.3437, 0.8961, 0.56], ["N", 0.0504, 0.7245, 0.8104], ["N", 0.5005, 0.7339, 0.6076], ["Al", 0.9688, 0.3386, 0.7053], ["Al", 0.6039, 0.616, 0.7175], ["N", 0.3326, 0.3952, 0.975], ["N", 0.7604, 0.7483, 0.8181], ["N", 0.4822, 0.9099, 0.6635], ["Al", 0.7581, 0.8074, 0.8644], ["Al", 0.4525, 0.2055, 0.8417], ["N", 0.5263, 0.093, 0.7318], ["N", 0.3667, 0.369, 0.5519], ["N", 0.9765, 0.4885, 0.8069], ["Al", 0.8605, 0.8653, 0.64], ["Al", 0.3624, 0.5983, 0.682], ["N", 0.4405, 0.8885, 0.7543], ["Al", 0.9701, 0.5058, 0.6384], ["Al", 0.6981, 0.4044, 0.7512], ["N", 0.5973, 0.6933, 0.7625], ["Al", 0.6752, 0.2182, 0.4988], ["Al", 0.6166, 0.4247, 0.6141], ["N", 0.2524, 0.9731, 0.9444], ["Al", 0.4087, 0.3719, 0.5004], ["Al", 0.3885, 0.8757, 0.5064], ["Al", 0.0146, 0.7182, 0.5924], ["N", 0.0078, 0.804, 0.634], ["Al", 0.4909, 0.2758, 0.5601], ["N", 0.31, 0.2825, 0.8383], ["Al", 0.5616, 0.779, 0.6546], ["N", 0.8214, 0.9514, 0.5944], ["N", 0.4919, 0.6827, 0.6926], ["Al", 0.0827, 0.5852, 0.7934], ["N", 0.5104, 0.7287, 0.8514], ["Al", 0.3422, 0.662, 0.9234], ["Al", 0.2397, 0.8833, 0.9033], ["N", 0.705, 0.2579, 0.7548], ["Al", 0.3709, 0.1274, 0.5049], ["Al", 0.7536, 0.2295, 0.9418], ["N", 0.5618, 0.3184, 0.5133], ["N", 0.8528, 0.9155, 0.8818], ["N", 0.7985, 0.1783, 0.6019], ["N", 0.1826, 0.9302, 0.6587], ["N", 0.4496, 0.4962, 0.8108], ["Al", 0.8464, 0.1937, 0.7643], ["Al", 0.1558, 0.1528, 0.5785], ["N", 0.2236, 0.6802, 0.6871], ["N", 0.5814, 0.9456, 0.5816], ["Al", 0.7356, 0.6405, 0.7803], ["N", 0.4655, 0.5204, 0.4903], ["Al", 0.736, 0.5631, 0.8928], ["Al", 0.2804, 0.4606, 0.9283], ["N", 0.1683, 0.0637, 0.8106], ["N", 0.2249, 0.2614, 0.6129], ["Al", 0.4988, 0.2064, 0.9276], ["N", 0.3685, 0.9418, 0.8773], ["N", 0.4571, 0.135, 0.5476], ["Al", 0.3798, 0.231, 0.6347], ["N", 0.3916, 0.0779, 0.6211], ["Al", 0.5749, 0.7597, 0.9013], ["Al", 0.908, 0.2515, 0.861], ["N", 0.0049, 0.9821, 0.9394], ["Al", 0.5118, 0.0127, 0.7777], ["N", 0.9838, 0.3663, 0.6158], ["N", 0.9073, 0.6116, 0.6017], ["Al", 0.3839, 0.1634, 0.7188], ["N", 0.0841, 0.5972, 0.7398], ["N", 0.9854, 0.7362, 0.9337], ["N", 0.0433, 0.888, 0.4972], ["Al", 0.4639, 0.7436, 0.7419], ["Al", 0.878, 0.013, 0.837], ["N", 0.8617, 0.4932, 0.8737], ["N", 0.2811, 0.8517, 0.8184], ["N", 0.6654, 0.1173, 0.4566], ["Al", 0.6497, 0.7555, 0.5103], ["N", 0.588, 0.2865, 0.8369], ["Al", 0.403, 0.6573, 0.51], ["N", 0.6736, 0.5619, 0.6328], ["Al", 0.3296, 0.9819, 0.6554], ["Al", 0.5916, 0.4679, 0.5221], ["N", 0.0805, 0.1684, 0.4675], ["Al", 0.2833, 0.3447, 0.7121], ["N", 0.9007, 0.4894, 0.6873], ["Al", 0.662, 0.2238, 0.6275], ["Al", 0.7733, 0.9877, 0.7753], ["N", 0.3534, 0.5302, 0.8848], ["N", 0.228, 0.5983, 0.9513], ["N", 0.0676, 0.0679, 0.7269], ["N", 0.5292, 0.2883, 0.6102], ["N", 0.1073, 0.9955, 0.5849], ["N", 0.8969, 0.5049, 0.4599], ["Al", 0.7974, 0.0594, 0.6342], ["Al", 0.1813, 0.2726, 0.8746], ["Al", 0.615, 0.7938, 0.8036], ["N", 0.3753, 0.1801, 0.9522], ["N", 0.9327, 0.0813, 0.5274], ["N", 0.9196, 0.9971, 0.6588], ["N", 0.3556, 0.5465, 0.6285], ["Al", 0.2054, 0.5634, 0.6191], ["Al", 0.8436, 0.4134, 0.4991], ["Al", 0.9381, 0.5923, 0.7258], ["Al", 0.0492, 0.9919, 0.5356], ["N", 0.6703, 0.6868, 0.461], ["N", 0.2935, 0.7718, 0.4866], ["Al", 0.1887, 0.6021, 0.5417], ["Al", 0.7409, 0.932, 0.9241], ["N", 0.5027, 0.7735, 0.5208], ["N", 0.1662, 0.8709, 0.7463], ["Al", 0.2751, 0.1824, 0.7978], ["N", 0.6133, 0.4906, 0.8717], ["N", 0.1978, 0.347, 0.9169], ["N", 0.1937, 0.1242, 0.8914], ["Al", 0.0977, 0.6363, 0.9268], ["Al", 0.1432, 0.8087, 0.8354], ["N", 0.7311, 0.5102, 0.5132], ["N", 0.8618, 0.3263, 0.9671], ["N", 0.3224, 0.0323, 0.7041], ["N", 0.1163, 0.5038, 0.6531], ["Al", 0.8329, 0.4592, 0.8231], ["Al", 0.8867, 0.8358, 0.4987], ["Al", 0.8546, 0.4144, 0.922], ["Al", 0.353, 0.0477, 0.5715], ["N", 0.848, 0.9219, 0.4559], ["N", 0.7025, 0.0997, 0.5295], ["Al", 0.5417, 0.0139, 0.6311], ["N", 0.7982, 0.8434, 0.9637], ["Al", 0.7489, 0.0073, 0.488], ["Al", 0.709, 0.2307, 0.8108], ["Al", 0.0691, 0.9791, 0.7719], ["N", 0.473, 0.7215, 0.9375], ["Al", 0.3317, 0.0797, 0.9136], ["Al", 0.9912, 0.5713, 0.4972], ["N", 0.4731, 0.1295, 0.8861], ["Al", 0.1, 0.0568, 0.8584], ["N", 0.0987, 0.5642, 0.8841], ["Al", 0.8214, 0.0825, 0.5627], ["Al", 0.8255, 0.7006, 0.9416], ["Al", 0.4841, 0.8353, 0.5702], ["N", 0.1263, 0.3274, 0.6968], ["N", 0.8429, 0.3076, 0.817], ["N", 0.8041, 0.0703, 0.7316], ["Al", 0.484, 0.5745, 0.8583], ["N", 0.8869, 0.6852, 0.5069], ["N", 0.1312, 0.6126, 0.4927], ["Al", 0.3763, 0.7994, 0.854], ["N", 0.7899, 0.1035, 0.8085], ["N", 0.8218, 0.2713, 0.4849], ["Al", 0.6674, 0.1347, 0.7158], ["N", 0.726, 0.7924, 0.6454], ["Al", 0.8679, 0.2809, 0.6324], ["N", 0.9563, 0.1076, 0.8683], ["N", 0.1567, 0.4892, 0.5748], ["N", 0.938, 0.4735, 0.5345], ["Al", 0.159, 0.7789, 0.6553], ["Al", 0.328, 0.432, 0.8346], ["N", 0.3786, 0.2688, 0.6831], ["Al", 0.8316, 0.5947, 0.5492], ["N", 0.4068, 0.091, 0.8081], ["Al", 0.1761, 0.2111, 0.507], ["N", 0.6557, 0.0962, 0.6567], ["N", 0.7705, 0.0756, 0.9414], ["Al", 0.598, 0.629, 0.5914], ["Al", 0.3622, 0.6824, 0.6032], ["Al", 0.4592, 0.9675, 0.7109], ["Al", 0.5713, 0.0431, 0.5418], ["N", 0.6224, 0.9034, 0.894], ["Al", 0.2282, 0.3526, 0.5699], ["Al", 0.2245, 0.5982, 0.8621], ["Al", 0.303, 0.9963, 0.8307], ["N", 0.5532, 0.4985, 0.5717], ["Al", 0.2055, 0.8467, 0.5778], ["N", 0.1091, 0.9038, 0.8734], ["Al", 0.9909, 0.8666, 0.904], ["Al", 0.0498, 0.9561, 0.6325], ["Al", 0.7192, 0.8656, 0.572], ["N", 0.3113, 0.2592, 0.482], ["Al", 0.0104, 0.4743, 0.8597], ["N", 0.3082, 0.4934, 0.7211], ["N", 0.1433, 0.1712, 0.9754], ["Al", 0.3343, 0.5545, 0.7734], ["Al", 0.9908, 0.3393, 0.801], ["N", 0.0483, 0.3195, 0.851], ["Al", 0.6478, 0.3389, 0.8865]]}, "structure_after_r2scan": {"lattice_angstrom": [[12.219, 0.0, 0.0], [0.0, 12.219, 0.0], [0.0, 0.0, 35.646]], "sites_fractional": [["In", 0.0061, 0.9704, 0.4483], ["In", 0.209, 0.2154, 0.4312], ["In", 0.983, 0.4943, 0.4157], ["In", 0.2688, 0.748, 0.429], ["In", 0.5077, 0.0203, 0.4347], ["In", 0.7564, 0.2081, 0.427], ["In", 0.541, 0.5348, 0.4385], ["In", 0.7529, 0.7848, 0.4216], ["As", 0.1282, 0.3706, 0.3859], ["As", 0.3702, 0.13, 0.3885], ["As", 0.1312, 0.8767, 0.3927], ["As", 0.3928, 0.6192, 0.3889], ["As", 0.6358, 0.3742, 0.3941], ["As", 0.8994, 0.1045, 0.387], ["As", 0.6098, 0.8922, 0.3835], ["As", 0.8735, 0.645, 0.3807], ["In", 0.9959, 0.246, 0.3427], ["In", 0.2536, 0.0013, 0.3444], ["In", 0.0115, 0.7618, 0.3423], ["In", 0.2555, 0.5023, 0.3437], ["In", 0.5018, 0.2565, 0.3461], ["In", 0.7548, 0.006, 0.3433], ["In", 0.5009, 0.7517, 0.3424], ["In", 0.7479, 0.4983, 0.3441], ["As", 0.125, 0.125, 0.2999], ["As", 0.375, 0.375, 0.2999], ["As", 0.125, 0.625, 0.2999], ["As", 0.375, 0.875, 0.2999], ["As", 0.625, 0.125, 0.2999], ["As", 0.875, 0.375, 0.2999], ["As", 0.625, 0.625, 0.2999], ["As", 0.875, 0.875, 0.2999], ["In", 0.0, 0.0, 0.2571], ["In", 0.25, 0.25, 0.2571], ["In", 0.0, 0.5, 0.2571], ["In", 0.25, 0.75, 0.2571], ["In", 0.5, 0.0, 0.2571], ["In", 0.75, 0.25, 0.2571], ["In", 0.5, 0.5, 0.2571], ["In", 0.75, 0.75, 0.2571], ["As", 0.125, 0.375, 0.2142], ["As", 0.375, 0.125, 0.2142], ["As", 0.125, 0.875, 0.2142], ["As", 0.375, 0.625, 0.2142], ["As", 0.625, 0.375, 0.2142], ["As", 0.875, 0.125, 0.2142], ["As", 0.625, 0.875, 0.2142], ["As", 0.875, 0.625, 0.2142], ["In", 0.0, 0.25, 0.1714], ["In", 0.25, 0.0, 0.1714], ["In", 0.0, 0.75, 0.1714], ["In", 0.25, 0.5, 0.1714], ["In", 0.5, 0.25, 0.1714], ["In", 0.75, 0.0, 0.1714], ["In", 0.5, 0.75, 0.1714], ["In", 0.75, 0.5, 0.1714], ["As", 0.125, 0.125, 0.1285], ["As", 0.375, 0.375, 0.1285], ["As", 0.125, 0.625, 0.1285], ["As", 0.375, 0.875, 0.1285], ["As", 0.625, 0.125, 0.1285], ["As", 0.875, 0.375, 0.1285], ["As", 0.625, 0.625, 0.1285], ["As", 0.875, 0.875, 0.1285], ["In", 0.0063, 0.9934, 0.0853], ["In", 0.2489, 0.2498, 0.0842], ["In", 0.9952, 0.5068, 0.0845], ["In", 0.2425, 0.7547, 0.0843], ["In", 0.4981, 0.0009, 0.0853], ["In", 0.752, 0.243, 0.0844], ["In", 0.5038, 0.4993, 0.0862], ["In", 0.7535, 0.7402, 0.0818], ["As", 0.1093, 0.3698, 0.0428], ["As", 0.3943, 0.1416, 0.043], ["As", 0.1278, 0.881, 0.037], ["As", 0.3748, 0.6247, 0.0443], ["As", 0.6313, 0.3784, 0.0414], ["As", 0.8749, 0.1089, 0.0422], ["As", 0.6089, 0.8653, 0.0387], ["As", 0.8874, 0.6294, 0.0358], ["In", 0.0007, 0.2291, 0.9961], ["In", 0.2672, 0.0239, 0.9991], ["In", 0.9738, 0.8179, 0.9852], ["In", 0.2525, 0.4899, 0.006], ["In", 0.4864, 0.3037, 0.9933], ["In", 0.7636, 0.9658, 0.0002], ["In", 0.4917, 0.7312, 0.9939], ["In", 0.7932, 0.4544, 0.9993], ["N", 0.9761, 0.2375, 0.7565], ["N", 0.2344, 0.0743, 0.5381], ["Al", 0.1128, 0.3094, 0.6454], ["Al", 0.1231, 0.0361, 0.9392], ["N", 0.7914, 0.5189, 0.944], ["N", 0.2196, 0.6996, 0.6138], ["N", 0.2188, 0.5036, 0.8137], ["N", 0.7133, 0.6705, 0.5731], ["N", 0.6236, 0.908, 0.7969], ["Al", 0.3953, 0.4635, 0.5788], ["N", 0.7018, 0.4592, 0.7955], ["N", 0.9182, 0.8984, 0.7948], ["Al", 0.5066, 0.9583, 0.8765], ["N", 0.7252, 0.8465, 0.5173], ["Al", 0.2539, 0.2385, 0.9568], ["Al", 0.7665, 0.6346, 0.6238], ["N", 0.8987, 0.1928, 0.6809], ["N", 0.2574, 0.1998, 0.7508], ["Al", 0.1753, 0.6866, 0.7354], ["N", 0.2577, 0.7064, 0.8857], ["Al", 0.1092, 0.1774, 0.7348], ["Al", 0.892, 0.0246, 0.9143], ["Al", 0.174, 0.9455, 0.7094], ["N", 0.7839, 0.2601, 0.8976], ["Al", 0.1233, 0.7313, 0.5028], ["Al", 0.903, 0.7394, 0.7943], ["N", 0.7145, 0.681, 0.9014], ["N", 0.7216, 0.3192, 0.6416], ["Al", 0.0145, 0.3718, 0.5685], ["N", 0.0939, 0.2479, 0.5476], ["N", 0.1017, 0.7135, 0.5547], ["Al", 0.2954, 0.8117, 0.7699], ["N", 0.8502, 0.6465, 0.7556], ["N", 0.3307, 0.587, 0.5548], ["Al", 0.9189, 0.0532, 0.7011], ["N", 0.5994, 0.2564, 0.9401], ["Al", 0.9461, 0.1699, 0.4992], ["N", 0.3181, 0.6647, 0.7593], ["Al", 0.7381, 0.4387, 0.6723], ["Al", 0.777, 0.5806, 0.4773], ["Al", 0.5803, 0.4063, 0.8227], ["Al", 0.159, 0.5046, 0.702], ["N", 0.4001, 0.9702, 0.4782], ["N", 0.6603, 0.4578, 0.7146], ["N", 0.3348, 0.8654, 0.5603], ["N", 0.0404, 0.6908, 0.8119], ["N", 0.4932, 0.7034, 0.6078], ["Al", 0.9609, 0.3046, 0.7066], ["Al", 0.601, 0.5876, 0.7172], ["N", 0.3381, 0.3676, 0.9732], ["N", 0.7517, 0.7175, 0.8191], ["N", 0.4725, 0.8773, 0.6647], ["Al", 0.748, 0.7807, 0.8649], ["Al", 0.4445, 0.1752, 0.8423], ["N", 0.5178, 0.0598, 0.7329], ["N", 0.3578, 0.3366, 0.5529], ["N", 0.969, 0.4556, 0.8076], ["Al", 0.8528, 0.8298, 0.6424], ["Al", 0.356, 0.5651, 0.6825], ["N", 0.4327, 0.855, 0.7551], ["Al", 0.963, 0.4715, 0.6405], ["Al", 0.6895, 0.3722, 0.7525], ["N", 0.5903, 0.662, 0.7631], ["Al", 0.6671, 0.1904, 0.501], ["Al", 0.6082, 0.3916, 0.6152], ["N", 0.2441, 0.9387, 0.9441], ["Al", 0.4008, 0.3418, 0.5013], ["Al", 0.3711, 0.8483, 0.506], ["Al", 0.0077, 0.6839, 0.5945], ["N", 0.0013, 0.7717, 0.6356], ["Al", 0.4811, 0.2421, 0.5602], ["N", 0.3022, 0.2511, 0.839], ["Al", 0.5543, 0.7473, 0.6557], ["N", 0.8124, 0.915, 0.5954], ["N", 0.4849, 0.6502, 0.6934], ["Al", 0.0745, 0.5529, 0.7939], ["N", 0.5018, 0.6976, 0.852], ["Al", 0.3358, 0.6318, 0.9234], ["Al", 0.2305, 0.8506, 0.9032], ["N", 0.6966, 0.2255, 0.7559], ["Al", 0.3588, 0.0934, 0.504], ["Al", 0.7482, 0.2019, 0.9441], ["N", 0.5534, 0.2897, 0.5149], ["N", 0.8442, 0.887, 0.8834], ["N", 0.7912, 0.1431, 0.6039], ["N", 0.176, 0.8975, 0.6595], ["N", 0.4423, 0.4645, 0.8118], ["Al", 0.8381, 0.1604, 0.7649], ["Al", 0.1467, 0.1215, 0.5794], ["N", 0.2177, 0.6476, 0.6879], ["N", 0.5756, 0.9117, 0.5843], ["Al", 0.7273, 0.6086, 0.7811], ["N", 0.457, 0.492, 0.4908], ["Al", 0.7284, 0.5346, 0.893], ["Al", 0.2747, 0.4313, 0.9276], ["N", 0.1594, 0.0317, 0.8112], ["N", 0.2164, 0.2284, 0.6138], ["Al", 0.4923, 0.1619, 0.93], ["N", 0.361, 0.9114, 0.8771], ["N", 0.4525, 0.0978, 0.5456], ["Al", 0.3712, 0.1978, 0.6355], ["N", 0.3846, 0.0453, 0.6213], ["Al", 0.5671, 0.73, 0.9016], ["Al", 0.8974, 0.2213, 0.8626], ["N", 0.9969, 0.9532, 0.9409], ["Al", 0.5022, 0.9798, 0.7786], ["N", 0.9759, 0.3317, 0.6175], ["N", 0.902, 0.5777, 0.6052], ["Al", 0.3758, 0.1308, 0.7196], ["N", 0.0764, 0.5655, 0.7406], ["N", 0.9796, 0.7077, 0.9349], ["N", 0.0344, 0.8579, 0.4986], ["Al", 0.4562, 0.71, 0.7425], ["Al", 0.8703, 0.9829, 0.838], ["N", 0.8531, 0.4627, 0.8744], ["N", 0.2716, 0.8193, 0.8189], ["N", 0.6541, 0.0925, 0.4586], ["Al", 0.6286, 0.7418, 0.5019], ["N", 0.5807, 0.2561, 0.8385], ["Al", 0.3904, 0.6274, 0.5099], ["N", 0.6644, 0.5272, 0.6349], ["Al", 0.3222, 0.9499, 0.6561], ["Al", 0.5822, 0.4401, 0.5231], ["N", 0.0724, 0.1436, 0.4691], ["Al", 0.2737, 0.3111, 0.7125], ["N", 0.8935, 0.4532, 0.6895], ["Al", 0.6547, 0.1899, 0.6288], ["Al", 0.7623, 0.9562, 0.7773], ["N", 0.3458, 0.5004, 0.885], ["N", 0.2228, 0.5679, 0.9516], ["N", 0.0589, 0.0338, 0.7277], ["N", 0.5221, 0.253, 0.6102], ["N", 0.1014, 0.963, 0.5863], ["N", 0.8849, 0.4804, 0.4616], ["Al", 0.7884, 0.0233, 0.6354], ["Al", 0.1734, 0.2409, 0.8756], ["Al", 0.6055, 0.7611, 0.8044], ["N", 0.3661, 0.1338, 0.9524], ["N", 0.9305, 0.0539, 0.5299], ["N", 0.9113, 0.9634, 0.6599], ["N", 0.3491, 0.5137, 0.6291], ["Al", 0.1984, 0.5303, 0.6205], ["Al", 0.8313, 0.3883, 0.5005], ["Al", 0.9297, 0.5582, 0.7274], ["Al", 0.0416, 0.959, 0.5377], ["N", 0.6629, 0.6637, 0.4584], ["N", 0.2804, 0.7379, 0.4879], ["Al", 0.1789, 0.5703, 0.5432], ["Al", 0.7311, 0.9025, 0.9251], ["N", 0.49, 0.7478, 0.5195], ["N", 0.1583, 0.8378, 0.7472], ["Al", 0.2667, 0.151, 0.7986], ["N", 0.6038, 0.4598, 0.8737], ["N", 0.1972, 0.3144, 0.9177], ["N", 0.1851, 0.0923, 0.892], ["Al", 0.0912, 0.6066, 0.9274], ["Al", 0.1327, 0.7787, 0.8352], ["N", 0.7193, 0.4867, 0.5137], ["N", 0.8581, 0.3021, 0.9678], ["N", 0.3143, 0.0001, 0.7048], ["N", 0.11, 0.4694, 0.6545], ["Al", 0.8252, 0.4275, 0.8238], ["Al", 0.8777, 0.808, 0.4992], ["Al", 0.8466, 0.3873, 0.9223], ["Al", 0.3454, 0.016, 0.5716], ["N", 0.8408, 0.9003, 0.4575], ["N", 0.7001, 0.0704, 0.5311], ["Al", 0.5333, 0.9806, 0.633], ["N", 0.7894, 0.8151, 0.9644], ["Al", 0.7368, 0.9807, 0.488], ["Al", 0.7011, 0.2, 0.8116], ["Al", 0.06, 0.9466, 0.7724], ["N", 0.4664, 0.6913, 0.938], ["Al", 0.3235, 0.0429, 0.9115], ["Al", 0.9784, 0.5428, 0.5], ["N", 0.4693, 0.0976, 0.8861], ["Al", 0.0912, 0.0262, 0.859], ["N", 0.092, 0.5299, 0.8857], ["Al", 0.8183, 0.0493, 0.5644], ["Al", 0.8187, 0.6745, 0.9417], ["Al", 0.4756, 0.805, 0.57], ["N", 0.1176, 0.2911, 0.6977], ["N", 0.8346, 0.2764, 0.8186], ["N", 0.7945, 0.0359, 0.7332], ["Al", 0.4754, 0.5438, 0.8587], ["N", 0.8763, 0.6589, 0.5087], ["N", 0.1188, 0.5791, 0.4944], ["Al", 0.367, 0.7678, 0.8544], ["N", 0.7814, 0.0726, 0.81], ["N", 0.8144, 0.2442, 0.4876], ["Al", 0.6592, 0.1011, 0.7169], ["N", 0.7215, 0.7541, 0.6523], ["Al", 0.8594, 0.2468, 0.6344], ["N", 0.9477, 0.0779, 0.8695], ["N", 0.1474, 0.4577, 0.5764], ["N", 0.9245, 0.4453, 0.5369], ["Al", 0.1531, 0.7465, 0.6561], ["Al", 0.3204, 0.4009, 0.8354], ["N", 0.3717, 0.2364, 0.6839], ["Al", 0.8197, 0.5684, 0.5512], ["N", 0.398, 0.0592, 0.8093], ["Al", 0.1695, 0.1829, 0.5084], ["N", 0.6475, 0.0627, 0.6583], ["N", 0.7636, 0.0475, 0.9428], ["Al", 0.593, 0.5975, 0.5934], ["Al", 0.3554, 0.6498, 0.6038], ["Al", 0.4501, 0.9346, 0.7119], ["Al", 0.5759, 0.0198, 0.5498], ["N", 0.6147, 0.8736, 0.894], ["Al", 0.2186, 0.3219, 0.5711], ["Al", 0.2154, 0.5671, 0.8624], ["Al", 0.2935, 0.964, 0.8304], ["N", 0.5461, 0.4679, 0.5732], ["Al", 0.1975, 0.8137, 0.5788], ["N", 0.1, 0.8729, 0.8738], ["Al", 0.9837, 0.837, 0.905], ["Al", 0.0424, 0.9226, 0.6337], ["Al", 0.7125, 0.8283, 0.5717], ["N", 0.3032, 0.2305, 0.4833], ["Al", 0.0028, 0.4433, 0.8604], ["N", 0.3, 0.4598, 0.7218], ["N", 0.1425, 0.1441, 0.976], ["Al", 0.3257, 0.521, 0.7735], ["Al", 0.982, 0.306, 0.8025], ["N", 0.0388, 0.2884, 0.8532], ["Al", 0.6364, 0.3083, 0.8881]]}, "definitions": "The barrier for holes is the channel's valence edge less the insulator's, and that for electrons is the insulator's conduction edge less the channel's. By our own rule, the glass's valence edge passes over one filled level for every 20 anions, which in oxides usually puts it 0.2 to 0.7 eV under the highest, and with nitrogen can put it further. Its conduction edge passes over up to as many empty levels that are spread over fewer than ten atoms.", "run_times": ["r²SCAN and HSE06 on the channel's crystal in our DFT code (8 atoms): 52 s on 16 vCPUs (AMD EPYC).", "melt, quench and vibrations of the glass with PET-MAD, 6 runs (142 atoms): 3,089 to 3,964 s each on 4 vCPUs (AMD EPYC).", "r²SCAN relaxation of the glass in our DFT code, 6 runs (142 atoms): 77 to 174 s each on 16 vCPUs (AMD EPYC, Intel Xeon).", "levels of the glass in our DFT code, once with HSE06 and twice with dielectric-dependent PBE0, 6 runs (142 atoms): 147 to 551 s each on 16 vCPUs (AMD EPYC, Intel Xeon).", "melt and quench of the insulator on the channel with PET-MAD, 10 runs (314 atoms): 1,014 to 2,041 s each on 16 vCPUs (AMD EPYC, Intel Xeon).", "r²SCAN relaxation of the stack in our DFT code, 10 runs (314 atoms): 336 to 679 s each on 16 vCPUs (AMD EPYC, Intel Xeon)."]}